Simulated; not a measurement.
{"material": "amorphous Hf₅₀Ba₂₄Si₁₈La₈ oxynitride with 42% N", "nominal_atomic_percent": {"Ba": 9.91, "Hf": 20.65, "La": 3.3, "N": 24.66, "O": 34.05, "Si": 7.43}, "how_its_cells_were_made": "The learned potential PET-MAD-S 1.6 cooled 6 melts of about 100 atoms (starting temperature 4300 to 4500 K) at 95 to 99 K/ps, with its pressure corrected to DFT's, to 45% of their starting temperature, and then to 300 K in a few ps. VASP, in r²SCAN+rVV10 without spin, then relaxed each glass's atoms and volume at 0 K. Springs kept the hot anions from pairing. So fast a quench leaves more disorder than a real glass has, and the composition may really crystallise or unmix.", "cells": 6, "density": {"method": "The volume that VASP's r²SCAN+rVV10 gave after the learned potential's quench.", "known_error": "It was 4% from the measured density (root mean square) in 45 oxide glasses and dense films.", "g_per_cm3": 7.09}, "thermal_conductivity": {"method": "Calculated by the harmonic theory of Allen and Feldman, in r²SCAN+rVV10 without spin, by our plane-wave PAW DFT code. That relaxed each cell's atoms again at its volume, to 0.003 eV/Å, and found its force constants by perturbation theory, at 500 eV and Γ. They were interpolated to 4×4×4 wavevectors, with the long-ranged forces of the Born charges. A mode's diffusivity sums its couplings to the others by the heat flux, and we gave that sum's delta function a Gaussian's standard deviation of 1 to 1.1 meV, which is four spacings of the lower half of the modes. The modes have Bose–Einstein statistics, and the structure is frozen at every temperature. Anharmonicity, the long free paths of sound waves, any electrons' heat and a film's interfaces are left out.", "known_error": "It usually reads low, and it failed its check on films. For about 55 bulk oxide glasses at room temperature, it gave a median 0.8 of the measured value, and 0.65 to 1.1 for eight in ten. About a quarter of those were measured as diffusivities, which we multiplied by our own heat capacities. For 19 oxide and nitride films the median was 0.8 too, but that range was 0.5 to 1.6, and it predicted the changes between one laboratory's films no better than assuming none. In–Zn and In–Ga–Zn oxides read 0.45 to 0.75, and no oxide of Hf or Zr could be checked. Other temperatures are nearly unchecked, and the cold values can be much lower still, as Si₃N₄'s was at 100 K.", "numerical_tests": "In tests on three to fourteen oxide cells each, other k-points, a higher cutoff or HSE06 moved the value at 300 K by under 2%. Twice the atoms moved Al₂O₃'s by 2%, and SiO₂'s by −1 ± 8%. VASP's force constants, with our own sum, agreed within 3% in two cells.", "cautions": ["Some of these results are doubtful; see the notes after them."], "at_300_k_w_per_m_k": 0.555, "its_standard_error_over_the_cells": 0.01, "by_cell_at_300_k_w_per_m_k": {"1": 0.555, "2": 0.551, "3": 0.57, "4": 0.518, "5": 0.54, "6": 0.596}, "thermal_diffusivity_at_300_k_mm2_per_s": 0.275, "by_temperature_w_per_m_k": {"100 K": 0.32, "150 K": 0.407, "200 K": 0.472, "250 K": 0.52, "300 K": 0.555, "400 K": 0.6, "500 K": 0.626, "600 K": 0.641}, "notes_on_the_results": {"cautions": ["In cell 6, some interpolated modes away from Γ are imaginary, and are left out."]}}, "minimum_thermal_conductivity": {"method": "Cahill and Pohl's formula, for comparison, with the speeds of sound from Voigt's averages of VASP's r²SCAN+rVV10 elastic constants. For those a learned potential proposed how the ions follow a strain.", "known_error": "For about 75 oxides and nitrides, the value at 300 K was a median 1.0 times the measured one, and 0.7 to 1.6 for eight in ten. Such cells' Young's moduli average about a fifth under the measured ones, so the speeds are probably a tenth low.", "longitudinal_and_transverse_speeds_km_per_s": [4.3, 2.24], "at_300_k_w_per_m_k": 0.73, "at_high_temperature_w_per_m_k": 0.79}, "thermodynamics": {"method": "Our harmonic sums over the same r²SCAN+rVV10 modes of our DFT code, at constant volume.", "known_error": "They weren't checked against measurements. They leave out anharmonicity, expansion, the glass transition and the configurational entropy.", "heat_capacity_j_per_g_k": {"100 K": 0.137, "150 K": 0.189, "200 K": 0.23, "250 K": 0.261, "300 K": 0.285, "400 K": 0.316, "500 K": 0.335, "600 K": 0.347}, "vibrational_entropy_at_300_k_j_per_k_and_mole_of_atoms": 22.4, "zero_point_energy_mev_per_atom": 68.0}, "vibrations": {"method": "Our sums over the same harmonic r²SCAN+rVV10 modes and Allen–Feldman diffusivities of our DFT code, with the cells pooled. A participation ratio is 1 where all atoms share a mode's energy equally.", "known_error": "They weren't checked against measurements. In four cells of various glasses, VASP's wavenumbers agreed within about 5 cm⁻¹ (root mean square). So small a cell describes the lowest band poorly, and overstates a localised mode's participation ratio.", "columns": ["per cent of the modes", "their mean diffusivity in mm²/s", "per cent of the conductivity at 300 K", "their mean participation ratio at Γ", "per cent of the infrared intensity at Γ, by the Born charges of every cell"], "by_wavenumber_per_cm": {"0 to 100": [15.0, 0.452, 32.6, 0.21, 1.4], "100 to 200": [20.1, 0.273, 25.6, 0.27, 5.3], "200 to 300": [13.1, 0.192, 10.8, 0.29, 10.6], "300 to 400": [11.8, 0.236, 10.8, 0.26, 16.9], "400 to 500": [10.7, 0.208, 7.4, 0.23, 14.4], "500 to 600": [9.9, 0.234, 6.4, 0.22, 18.2], "600 to 700": [6.5, 0.266, 4.0, 0.19, 9.5], "700 to 800": [4.8, 0.157, 1.4, 0.11, 7.5], "800 to 900": [4.1, 0.108, 0.6, 0.08, 8.2], "900 to 1000": [3.0, 0.1, 0.3, 0.06, 6.1], "1000 to 1100": [0.8, 0.052, 0.0, 0.02, 1.9]}}, "dielectric_response": {"method": "Perturbation theory in r²SCAN+rVV10 by our DFT code, on a shifted 2×2×2 mesh, with the ions' part from the harmonic modes at Γ. One soft mode can dominate that part in a cell, so these are medians over every cell.", "known_error": "These weren't themselves checked against measurements. In 356 oxide cells both constants were a median 2% above those of a method in VASP, whose static constant erred by about 25% against measured oxides. That one was 1.6 to 1.8 times too high for five of nine films with much La or Zr, and only 0.4 to 0.6 of the four highest measured constants, those of Nb₂O₅, SrTa₂O₆, LaLuO₃ and a bismuth borate.", "electronic_dielectric_constant": 4.6, "static_dielectric_constant": 18.6, "mean_born_charges_e": {"Ba": 2.81, "Hf": 4.26, "La": 4.11, "N": -2.92, "O": -2.41, "Si": 3.15}}, "run_times": ["r²SCAN+rVV10 relaxation, perturbation theory with a field and Allen–Feldman sums in our DFT code, 6 runs (97 to 102 atoms): 807 to 1,010 s each on 16 vCPUs (AMD EPYC)."]}